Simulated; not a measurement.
{"formula": "LiCuVO4", "space_group": "Imma", "property": "electronic permittivity and Born charges", "method": {"name": "HSE06 perturbation theory, with the ions held, on the structure from r²SCAN, in its magnetic order and averaged over that order's domains", "program": "dft", "known_error": "In our tests of HSE06 on 15 magnetic insulators, beside four in which it gave no value or didn't finish, the electronic permittivity was typically 6% from the measured one, and no crystal's mean error was much over 10%, except in two compounds of Eu, whose values were 20 and 51% too high."}, "notes": ["The indices and the reflectance, at normal incidence, hold well below the gap and above the vibrations, and the polarisability is by Clausius and Mossotti's relation. A single permittivity is a mean over directions, and the single index and the reflectance follow from the mean electronic permittivity. The principal indices are listed lowest first, and the birefringence is their spread.", "Tensors have x along a and y in the plane of a and b, and a Born tensor is that of the atom at its site's listed position, with a row for each direction of the field. An element's sites are numbered in the structure's order.", "The structure's stability wasn't tested in HSE06.", "The remaining notes are on the crystal's structure and ground state.", "r²SCAN can choose the wrong magnetic order, or give one to a crystal that really has none."], "caution": "Some of these results are doubtful; see the notes after them.", "values": {"electronic_permittivity": 4.24, "refractive_index": 2.06, "principal_refractive_indices": [1.959, 2.038, 2.172], "birefringence": 0.214, "reflectance_below_the_gap": 0.12, "electronic_polarisability_Å3_per_formula_unit": 8.78, "electronic_permittivity_tensor": [[4.15, 0, 0], [0, 4.72, 0], [0, 0, 3.84]], "born_charges_e": [{"site": "Li", "mean": 1.37, "tensor": [[1.71, 0, 0], [0, 1.02, -0.2], [0, -0.33, 1.39]]}, {"site": "Cu", "mean": 2.29, "tensor": [[2.28, 0, -0.69], [0, 2.72, 0], [-0.79, 0, 1.87]]}, {"site": "V", "mean": 3.9, "tensor": [[3.46, 0, 0], [0, 4.7, 0], [0, 0, 3.53]]}, {"site": "O1", "mean": -2.1, "tensor": [[-1.43, 0, 0], [0, -3.28, 1.26], [0, 1.06, -1.61]]}, {"site": "O2", "mean": -1.68, "tensor": [[-2.3, 0, 0.98], [0, -0.95, 0], [1.03, 0, -1.79]]}]}, "structure": {"cell": {"a": 5.739, "b": 5.638, "c": 8.763}, "sites": [["Li", "4a", 0, 0, 0], ["Cu", "4c", 0.25, 0.25, 0.25], ["V", "4e", 0, 0.25, 0.6336], ["O", "8h", 0, 0.0134, 0.251], ["O", "8i", 0.2363, 0.25, 0.5231]], "relaxed_in": "r²SCAN", "starting_structure": "a calculated one from the Materials Project"}, "ground_state": {"method": "r²SCAN", "program": "dft", "energy_above_hull_meV_per_atom": 5, "magnetic_order": "antiferromagnetic"}, "notes_on_the_results": {"notes": ["Where the gap without exact exchange is narrow or closed, as it is here, HSE06's electronic permittivity can be far off.", "The remaining notes are on the crystal's structure and ground state.", "The crystal's relaxation moved far from the starting structure.", "Learned potentials relaxed some other structures of this formula and put them higher, and DFT didn't calculate them, so one may still be lower.", "Without a U, the gap in r²SCAN of a compound with moments on an open d shell can be several times too narrow."]}, "run_times": {"this_property": ["HSE06 single point (28 atoms, 30 k-points, spin-polarised): 46 s on 16 vCPUs (AMD EPYC).", "HSE06 DFPT permittivity and Born charges with their ground state (28 atoms, 30 k-points, further k-points of its own for the field's response, spin-polarised): 7.5 min on 32 vCPUs (Intel Xeon).", "Together these used 4.2 vCPU-hours."]}}